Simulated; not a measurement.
{"formula": "Dy3TaO7", "space_group": "C222_1", "property": "second-order optical susceptibility", "method": {"name": "r²SCAN perturbation theory to third order, for the electrons at low frequency with the ions held", "program": "Our DFT code, with our own scripts for the figures over directions", "known_error": "In our tests on 17 crystals with gaps over 1.5 eV in r²SCAN, a main entry was typically 15% from the one measured with infrared light and at worst 3 times it, in NaNO₂, and small entries were far rougher."}, "notes": ["The response has local fields but no excitons, and keeps r²SCAN's own gap, which is about 4.1 eV on its k-mesh, though a mesh can miss the band edges.", "d is half of χ⁽²⁾, in Voigt's notation with x, y and z along a, b and c. Symmetry, and Kleinman's at low frequency, gives the entries that aren't listed, and all change sign in the inverted crystal.", "A powder's d is Kurtz and Perry's root mean square over orientations, which ignores phase matching. The largest d is a size, without its sign.", "Miller's ratio is the powder's d over the cube of the mean linear susceptibility.", "The tests that give the known error had no compound of Dy.", "The values leave out spin–orbit coupling.", "The remaining notes are on the crystal's structure and ground state.", "Dy is calculated as trivalent, with its 4f electrons held in the core, so their moment and levels are left out. Its PAW file is pslibrary's, regenerated with an added f projector that was set by agreement with VASP.", "The gap in r²SCAN is usually too narrow, but the 4f levels that are left out, above all Pr's and Tb's, can really lie inside a wide gap, and make the real one narrower still.", "The ground state's values with spin–orbit coupling are our DFT code's without it, plus the changes that VASP finds in r²SCAN, since our DFT code can't add it with our PAW files that hold 4f electrons in the core."], "values": {"powder_d_pm_per_V": 0.15, "largest_d_with_pump_and_harmonic_polarised_alike_pm_per_V": 0.21, "light_polarised_for_that_d": "at θ = 55° from z and φ = 45° from x", "d_pm_per_V": {"d14": -0.18}, "refractive_indices_for_light_polarised": {"along a": 2.069, "along b": 2.072, "along c": 2.028}, "miller_ratio_pm_per_V": 0.005}, "structure": {"cell": {"a": 7.511, "b": 10.474, "c": 7.414}, "sites": [["Dy", "4a", 0.0349, 0, 0], ["Dy", "8c", 0.2322, 0.2681, 0.7589], ["Ta", "4a", 0.5019, 0, 0], ["O", "4b", 0, 0.1292, 0.25], ["O", "4b", 0, 0.5685, 0.25], ["O", "4b", 0, 0.861, 0.25], ["O", "8c", 0.1791, 0.3714, 0.0441], ["O", "8c", 0.2054, 0.3773, 0.4759]], "relaxed_in": "r²SCAN", "starting_structure": "a calculated one from the Materials Project"}, "ground_state": {"method": "r²SCAN", "program": "our DFT code", "energy_above_hull_meV_per_atom": 0, "magnetic_order_without_4f_moments": "none"}, "run_times": {"this_property": ["Our DFT code, r²SCAN DFPT Raman tensors and χ⁽²⁾ with their ground state (22 atoms, 3×3×3 k-mesh, 4×4×4 k-mesh for the field's response in a reduced basis): 13 min on 16 vCPUs (Intel Xeon)."]}}